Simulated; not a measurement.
{"formula": "Ru2HfIn", "space_group": "P4/mmm", "property": "Bader charges", "method": {"name": "r²SCAN, with Bader's analysis of the density", "program": "our DFT code", "known_error": "In our tests on over 100 crystals, our DFT code's and VASP's mean charges of an element differed by 0.01 e in the median, and by about 0.3 e at most, in perchlorates, where our DFT code's match a calculation with all the electrons."}, "notes": ["A Bader charge is not an oxidation state: in a salt it's usually smaller, and in an alloy it also counts how the atoms share the space.", "Our own script averages the atoms' charges, and gives any maximum of the density on a bond between two like atoms of a non-metal or metalloid to those atoms.", "Electrons between the atoms, as in an electride, count as an atom's unless the density has a maximum there.", "The values leave out spin–orbit coupling."], "structure": {"cell": {"a": 4.489, "c": 3.271}, "sites": [["Ru", "2e", 0, 0.5, 0.5], ["Hf", "1a", 0, 0, 0], ["In", "1c", 0.5, 0.5, 0]], "relaxed_in": "r²SCAN", "starting_structure": "a calculated one from the Alexandria database"}, "values": {"mean_charges_e": {"Ru": -1.01, "Hf": 1.63, "In": 0.4}, "mean_basin_volumes_Å3": {"Ru": 19.0, "Hf": 12.6, "In": 15.3}}, "ground_state": {"method": "r²SCAN", "program": "our DFT code", "energy_above_hull_meV_per_atom": 32, "magnetic_order": "none"}, "run_times": {"this_property": ["Our DFT code, r²SCAN single point with Bader charges (4 atoms, 3,146 k-points): 32 s on 4 vCPUs (Intel Xeon)."]}}